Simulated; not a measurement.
{"formula": "BaNi3Sn2", "space_group": "P6_3/mmc", "property": "optical response and colour of a metal", "method": {"name": "r²SCAN", "program": "dft", "known_error": "In our tests on 21 metals, its reflectance near 633 nm missed the measured one by 4 percentage points in the median, but by 19 to 28 in copper, TiN and AuAl₂, and in an earlier test by 38 in VN."}, "notes": ["The spectrum is that of independent particles, without local fields or spin–orbit coupling. The free electrons' damping isn't calculated, but taken as 0.1 eV. The transitions between bands are smeared by 0.1 eV, and their lifetimes, which would smooth peaks and dips, are left out.", "A reflectance is a flat surface's at normal incidence, and the colour is that of its mirror reflection in daylight. They and ε are means over polarisations. The film is free-standing and has that mean ε, and the sunlight is AM1.5G. The sphere is far smaller than the wavelength, and a value for a range is a mean over photon energy.", "The lowest plasmon is taken as the first energy at which ε₁ rises through zero with an ε₂ under 2, or under 5 if that zero is sharp. The strongest peak of energy loss can lie far higher. Over 8 eV ε₁ often grazes zero, so the plasmon can be many eV wide, and another zero could have counted. Its energy hasn't been tested against measurement."], "structure": {"cell": {"a": 4.223, "c": 16.15}, "sites": [["Ba", "2b", 0, 0, 0.25], ["Ni", "2a", 0, 0, 0], ["Ni", "4f", "1/3", "2/3", 0.0577], ["Sn", "4f", "1/3", "2/3", 0.5965]], "relaxed_in": "r²SCAN", "starting_structure": "a guess, made by putting other elements into a known structure and scaling its cell"}, "values": {"unscreened_plasma_energy_of_free_electrons_eV": 4.27, "least_unscreened_plasma_energy_over_polarisations_eV": 2.6, "polarisation_of_plasmon_and_onset": "across c", "lowest_plasmon_eV": 11.75, "interband_onset_eV": null, "reflectance_percent": {"450 nm": 37, "550 nm": 43, "633 nm": 46, "650 nm": 47}, "permittivity_at_633_nm": {"ε1": -0.72, "ε2": 10}, "interband_ε2": {"0.5 eV": 49, "0.75 eV": 29, "1 eV": 20, "1.25 eV": 13, "1.5 eV": 12, "2 eV": 10, "3 eV": 8.5, "5 eV": 7.4}, "plasmonic_quality_−ε1/ε2_at_633_nm": 0.07, "colour_CIELAB": {"L*": 71, "a*": 1, "b*": 6, "C*": 6}, "sunlight_absorbed_by_an_opaque_piece_percent": 46, "daylight_through_a_10_nm_film_percent": 42, "width_of_hyperbolic_range_eV": 0.0, "absorption_of_a_small_sphere_in_water_um2_per_um3": {"400 to 700 nm": 24, "700 to 1350 nm": 8.4}, "mean_interband_ε2_from_800_to_2500_nm": 22}, "ground_state": {"method": "r²SCAN", "program": "dft", "energy_above_hull_meV_per_atom": 77, "magnetic_order": "none"}, "notes_on_the_results": {"notes": ["The free electrons' plasma energy is 4.27 eV (4.9 across c and 2.6 along c). The plasmon is given for light polarised across c, where the crystal conducts best. That polarisation's ε₁ first rises through zero at 2.80 eV, but with an ε₂ of 7.5 that is too damped to count as a plasmon. The lowest zero that is sharp, or has little loss, is the plasmon at 11.75 eV.", "Up to 8 eV, the mean ε₂ of the transitions between bands has a local peak of 9.4 at 4.6 eV. For light polarised across c, the ε₂ of the transitions between bands is already over 1 at 0.3 eV, the lowest energy that is looked at, so no onset is given. A clear window, in which it stays under 1 just above the plasmon, is looked for only where the plasmon lies under 5 eV.", "At 633 nm, by axis, ε is −2.6 + 9.3i across c and 3.1 + 12i along c. Depending on the polarisation, it reflects 48% across c and 42% along c, a contrast of 6 points.", "The absorption of a small sphere of it in water has no strong, clear peak between 0.5 and 5 eV, but rises to 63 μm² per μm³ by 5 eV. The sphere's plasmon needs ε₁ near −3.5 and a small ε₂.", "From 1.16 eV to 2.79 eV, ε₁ is negative for one polarisation and positive for another, and that is the widest of several such stretches. But to count as hyperbolic it has to be larger in size than ε₂ in both, and no such range is 0.05 eV wide. Within that stretch it comes nearest at 1.68 eV, where ε is −6.5 + 10i across c and 5.0 + 12i along c."]}, "run_times": {"this_property": ["r²SCAN single point with independent-particle optics (12 atoms, 300 k-points, 207 bands, k·p interpolation between the k-points): 2.0 min on 4 vCPUs (AMD EPYC)."]}}